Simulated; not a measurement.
{"formula": "LaCeCu2O2S2", "space_group": "P4mm", "property": "Bader charges", "method": {"name": "r²SCAN, with Bader's analysis of the density", "program": "our DFT code", "known_error": "In our tests on over 100 crystals, our DFT code's and VASP's mean charges of an element differed by 0.01 e in the median, and by about 0.3 e at most, in perchlorates, where our DFT code's match a calculation with all the electrons."}, "notes": ["A Bader charge is not an oxidation state: in a salt it's usually smaller, and in an alloy it also counts how the atoms share the space.", "Our own script averages the atoms' charges, and gives any maximum of the density on a bond between two like atoms of a non-metal or metalloid to those atoms.", "The remaining notes are on the crystal's structure and ground state.", "r²SCAN leaves the 4f electron of trivalent Ce at the Fermi level, which can make an insulator a metal. A partly filled 4f shell has several states in r²SCAN, and a calculation can end in one that is up to 0.1 eV per atom above the lowest.", "Beside the open 4f shell of trivalent Ce, Eu or Yb, the gap in r²SCAN usually opens at the 4f levels, and was 4 to 8 times too narrow in our tests on five oxides.", "r²SCAN can choose the wrong magnetic order, or give one to a crystal that really has none."], "caution": "The crystal's structure or ground state is in some doubt; see the notes after the results.", "structure": {"cell": {"a": 3.959, "c": 8.508}, "sites": [["La", "1a", 0, 0, 0], ["Ce", "1b", 0.5, 0.5, 0.2963], ["Cu", "2c", 0.5, 0, 0.6462], ["O", "2c", 0.5, 0, 0.1512], ["S", "1a", 0, 0, 0.4883], ["S", "1b", 0.5, 0.5, 0.8084]], "relaxed_in": "r²SCAN", "starting_structure": "a calculated one from the Open Quantum Materials Database"}, "values": {"mean_charges_e": {"La": 2.04, "Ce": 2.02, "Cu": 0.43, "O": -1.32, "S": -1.14}, "mean_basin_volumes_Å3": {"La": 18.9, "Ce": 18.4, "Cu": 12.7, "O": 12.6, "S": 22.8}}, "ground_state": {"method": "r²SCAN", "program": "our DFT code", "energy_above_hull_meV_per_atom": null, "magnetic_order": "ferromagnetic", "kind_of_order_is_decided_in_this_method": false}, "notes_on_the_results": {"notes": ["The remaining notes are on the crystal's structure and ground state.", "The magnetic order is undecided, since the lowest states are too close to rank with confidence.", "The gap depends on the order: in r²SCAN and on the same k-points, another state, with opposed spins and no net moment, has a gap that is 0.17 eV wider.", "An order of the f orbitals shifts atoms by up to 0.02 Å, which is averaged out in the structure that is given.", "The f electrons can settle in several states here, and a plain start needn't reach the lowest. So after a first relaxation and search of the magnetic orders, our DFT code searched for it, on coarse settings and with no symmetry imposed. The r²SCAN structure and order were then found again, starting from that search's orbitals, which may have less symmetry than the structure that is given. A lower state may still exist, as in a larger cell. The crystal isn't compared with competing phases, since their orbitals weren't searched in that way."]}, "run_times": {"this_property": ["Our DFT code, r²SCAN single point with Bader charges (8 atoms, 320 k-points, spin-polarised): 7.0 min on 16 vCPUs (Intel Xeon)."]}}